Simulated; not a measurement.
{"formula": "C15H18N2O2S", "space_group": "P-1", "property": "orbital make-up of the electronic states", "method": {"name": "r²SCAN+rVV10, with Löwdin's projections of the states", "program": "our DFT code", "known_error": "In our tests on 61 crystals, our DFT code and VASP agreed within 0.05 eV on a centre and 1 point on a share nine times in ten, but another choice of orbitals often changes a share by 10 to 60% of itself, and typically moves a centre by 0.1 eV, or by 0.3 for an early metal's d and 0.7 for a metal's p."}, "notes": ["Our DFT code projects the states on free atoms' orbitals, made orthogonal by Löwdin's method, and our own script averages over energy, so counts and shares are approximate.", "A shell's centre is the mean energy of the middle 80% of its filled states, over all its element's atoms, and its marks are the means around their 10% and 90% points. Its count includes its share of the bonds, so a formally empty shell has one too.", "Energies are from the valence-band top, and states are counted down to −12 eV. A shell may have gaps between its marks, so its centre is a mean and needn't be a level. Weight in a distant band can pull a mark far out, and the centre too.", "The shares of the highest filled and the lowest empty state are means over any states that are degenerate with them. Those within 0.3 eV can differ, since a flatter band nearby can outweigh that state.", "The rest of the states lies in shells that aren't named, such as most elements' outer s, or in no orbital, as between the atoms.", "The remaining notes are on the crystal's structure and ground state.", "In a crystal of molecules, the gap in r²SCAN+rVV10 was typically 35 to 45% narrower than by G₀W₀ in our tests."], "caution": "Some of these results are doubtful; see the notes after them.", "structure": {"cell": {"a": 7.245, "b": 9.206, "c": 11.968, "alpha": 73.05, "beta": 88.93, "gamma": 69.37}, "sites": [["C", "2i", 0.011, 0.2736, 0.3283], ["C", "2i", 0.0105, 0.8862, 0.1474], ["C", "2i", 0.1231, 0.9816, 0.1666], ["C", "2i", 0.1313, 0.1885, 0.2465], ["C", "2i", 0.1338, 0.7216, 0.1373], ["C", "2i", 0.1491, 0.6174, 0.3609], ["C", "2i", 0.18, 0.3034, 0.912], ["C", "2i", 0.1889, 0.072, 0.8512], ["C", "2i", 0.2244, 0.5968, 0.2563], ["C", "2i", 0.2354, 0.5015, 0.4679], ["C", "2i", 0.3331, 0.9211, 0.8324], ["C", "2i", 0.3872, 0.4564, 0.2614], ["C", "2i", 0.3987, 0.3616, 0.4735], ["C", "2i", 0.4728, 0.341, 0.3685], ["C", "2i", 0.4898, 0.2368, 0.5891], ["H", "2i", -0.0038, 0.1851, 0.4084], ["H", "2i", 0.0232, 0.7259, 0.3595], ["H", "2i", 0.0845, 0.3464, 0.3524], ["H", "2i", 0.0851, 0.5753, 0.0397], ["H", "2i", 0.1365, 0.6458, 0.714], ["H", "2i", 0.1451, 0.274, 0.1644], ["H", "2i", 0.1762, 0.5203, 0.5485], ["H", "2i", 0.2556, 0.731, 0.0838], ["H", "2i", 0.2801, 0.1073, 0.2861], ["H", "2i", 0.2954, 0.8151, 0.8756], ["H", "2i", 0.3299, 0.9329, 0.7388], ["H", "2i", 0.4244, 0.1446, 0.868], ["H", "2i", 0.3549, 0.8335, 0.4151], ["H", "2i", 0.4123, 0.1509, 0.6155], ["H", "2i", 0.4485, 0.4385, 0.181], ["H", "2i", 0.3982, 0.7659, 0.6289], ["H", "2i", 0.4825, 0.9001, 0.8646], ["H", "2i", 0.482, 0.2934, 0.6583], ["O", "2i", 0.0272, 0.0922, 0.2199], ["O", "2i", 0.2938, 0.9584, 0.1413], ["N", "2i", 0.0117, 0.6654, 0.0762], ["N", "2i", 0.2748, 0.1773, 0.8685], ["S", "2i", 0.3068, 0.4057, 0.9513]], "relaxed_in": "r²SCAN+rVV10", "starting_structure": "a measured one from the Crystallography Open Database"}, "values": {"filled_shells": {"C 2p": {"electrons_per_atom": 2.8, "centre_eV": -5.08, "lower_mark_eV": -9.3, "upper_mark_eV": -1.6}, "H 1s": {"electrons_per_atom": 0.7, "centre_eV": -5.65, "lower_mark_eV": -10.4, "upper_mark_eV": -2.9}, "O 2p": {"electrons_per_atom": 4.5, "centre_eV": -4.26, "lower_mark_eV": -8.6, "upper_mark_eV": -1.6}, "N 2p": {"electrons_per_atom": 3.7, "centre_eV": -6.1, "lower_mark_eV": -10.9, "upper_mark_eV": -0.8}, "S 3p": {"electrons_per_atom": 4.4, "centre_eV": -1.23, "lower_mark_eV": -4.9, "upper_mark_eV": -0.1}}, "shares_within_0.3_eV_of_the_valence_band_top_percent": {"S 3p": 54, "C 2p": 26, "N 2p": 13, "O 2p": 3, "H 1s": 2, "the rest": 2}, "shares_within_0.3_eV_of_the_conduction_band_bottom_percent": {"C 2p": 64, "O 2p": 12, "S 3p": 8, "N 2p": 7, "H 1s": 4, "the rest": 5}, "shares_of_the_highest_filled_state_percent": {"C 2p": 42, "S 3p": 30, "N 2p": 17, "O 2p": 6, "H 1s": 3, "the rest": 2}, "shares_of_the_lowest_empty_state_percent": {"C 2p": 63, "O 2p": 12, "S 3p": 7, "N 2p": 7, "H 1s": 5, "the rest": 6}}, "ground_state": {"method": "r²SCAN+rVV10", "program": "our DFT code", "energy_above_hull_meV_per_atom": 153, "magnetic_order": "none"}, "notes_on_the_results": {"notes": ["What a shell has below the lowest energy that is counted, as in the 2s bands of N, O and F, is left out, so its count can be short. That limit may run through a band here, so the marks and centres of H 1s and N 2p may depend on it.", "The remaining notes are on the crystal's structure and ground state.", "Its volume ends 7% smaller than in the measured structure from which it began. The calculation leaves out thermal and zero-point expansion."]}, "run_times": {"this_property": ["Our DFT code, r²SCAN+rVV10 single point with density of states (76 atoms, 36 k-points, 280-point k-mesh for the density of states): 4.3 min on 16 vCPUs (Intel Xeon)."]}}